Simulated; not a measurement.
{"formula": "Na3SmEr2Te6", "space_group": "C2/m", "property": "relaxed structure and formation energy", "method": {"name": "r²SCAN+rVV10", "program": "our DFT code"}, "notes": ["A learned potential took the relaxation's first steps, and DFT finished it. No distortion of lower symmetry was looked for, except any that an order of spins or orbitals brings, so the crystal may be unstable against one.", "The values with spin–orbit coupling rest on a further run, with no atom moved. All the others leave it out. In our tests on six compounds, our DFT code and VASP differed by 0.01 eV per atom on average in the coupling's effect on the formation energy.", "The hull is built from a list of measured and predicted phases of these elements, in the same method. Most of those were relaxed by a learned potential and then loosely by DFT, which in a few left the potential's cell as it was.", "A label such as Na1 counts that element's sites, in the structure's order.", "The formation energy is relative to bcc Na, rhombohedral Sm, hcp Er (taken without spin, though weak 5d moments would lower that metal by about 20 meV per atom in r²SCAN with 4f frozen) and trigonal Te.", "Our list of phases has no other structure of this formula, so none was compared.", "Sm and Er are calculated as trivalent, with their 4f electrons held in the core, so those moments and levels are left out. Their PAW files are pslibrary's, regenerated with an added f projector that was set by agreement with VASP.", "Holding 4f in the core leaves false steps in formation energy from one lanthanide to the next. The energy above the hull mostly cancels these steps. A frozen 4f shell overstates the lanthanides' contraction. In our r²SCAN tests against measured cells, insulators' volumes were typically 2% too large with Pr or Nd and 1 to 2% too small with Dy to Tm, against 0.5% too large with Y, La or Lu. Sm's empty 4f level may really lie below the conduction band, and narrow the gap.", "The gap in r²SCAN+rVV10 is typically 20 to 30% too narrow, by our tests.", "With spin–orbit coupling a gap in r²SCAN+rVV10 is usually too narrow, so it needn't be nearer the real one than the gap without.", "Its values with spin–orbit coupling are our DFT code's without it, plus the changes that VASP finds in r²SCAN, since our DFT code can't add it with our PAW files that hold 4f electrons in the core."], "values": {"formation_energy_eV_per_atom": -1.56, "energy_above_hull_meV_per_atom": 2, "band_gap_eV": 1.44, "gap_is_direct": false, "least_direct_gap_eV": 2.06, "density_g_per_cm3": 5.89, "volume_Å3_per_atom": 31.01, "magnetic_order_without_4f_moments": "none", "formation_energy_with_spin_orbit_eV_per_atom": -1.546, "band_gap_with_spin_orbit_eV": 1.13, "least_direct_gap_with_spin_orbit_eV": 1.93, "dimensions_of_bonding": 3, "is_polar": false, "nearest_neighbours_Å": {"Er–Te": 3.06, "Sm–Te": 3.12, "Na–Te": 3.17}, "neighbours": {"Na1": "6 Te (2 at 3.17 and 4 at 3.23 Å) [NaTe₆ octahedron, angles 86 to 94°]", "Na2": "6 Te (2 at 3.19, 2 at 3.21 and 2 at 3.23 Å) [NaTe₆ octahedron, angles 85 to 95°]", "Sm": "6 Te at 3.12 Å [SmTe₆ octahedron]", "Er": "6 Te at 3.06 Å [ErTe₆ octahedron]", "Te1": "2 Er at 3.06 Å, 1 Sm at 3.12 Å and 3 Na (1 at 3.17 and 2 at 3.21 Å)", "Te2": "2 Er at 3.06 Å, 1 Sm at 3.12 Å and 3 Na (1 at 3.19 and 2 at 3.23 Å)"}, "lowest_mixture_of_other_formulas": [{"formula": "NaErTe2", "space_group": "R-3m", "share_of_atoms": 0.667, "formation_energy_eV_per_atom": -1.552, "structure_is_by_analogy": true}, {"formula": "NaSmTe2", "space_group": "R-3m", "share_of_atoms": 0.333, "formation_energy_eV_per_atom": -1.58, "structure_is_from": "the Materials Project"}], "energy_above_that_mixture_meV_per_atom": 2}, "structure": {"cell": {"a": 7.607, "b": 13.178, "c": 7.846, "beta": 108.86}, "sites": [["Na", "2a", 0, 0, 0], ["Na", "4g", 0, 0.3358, 0], ["Sm", "2d", 0, 0.5, 0.5], ["Er", "4h", 0, 0.167, 0.5], ["Te", "4i", 0.2381, 0, 0.7352], ["Te", "8j", 0.2486, 0.33, 0.7355]], "relaxed_in": "r²SCAN+rVV10", "before_relaxation": {"source": "a calculated one from the Alexandria database", "space_group": "C2/m", "cell": {"a": 7.679, "b": 13.3, "c": 7.99, "beta": 108.7}, "sites": [["Na", "2a", 0, 0, 0], ["Na", "4g", 0, 0.3355, 0], ["Sm", "2d", 0, 0.5, 0.5], ["Er", "4h", 0, 0.167, 0.5], ["Te", "4i", 0.2373, 0, 0.732], ["Te", "8j", 0.2475, 0.3301, 0.7322]]}}, "notes_on_the_results": {"notes": ["Through its 6 Te, each Na shares edges with 6 Na, 2 Sm and 4 Er, and corners with 2 Sm and 4 Er. Through its 6 Te, Sm shares edges with 6 Na and 6 Er, and corners with 6 Na. Through its 6 Te, Er shares edges with 6 Na, 3 Sm and 3 Er, and corners with 6 Na.", "No moments survive from a start with parallel spins.", "The band gap is indirect, from Γ to the zone-boundary point k = (0.5, 0.5, −0.5). The least direct gap lies at a point near k = (0, 0.8, 0.01). Here k is in the reciprocal axes of the conventional cell.", "In VASP's r²SCAN, the gap with spin–orbit coupling is 1.16 eV, against 1.46 eV without it. Its band edges weren't searched for again with spin–orbit coupling, so its gap with that may be too wide."], "on_the_method": {"known_error": "On compounds with a large volume per atom in our tests, it missed measured formation enthalpies by 0.06 eV per atom and volumes by 1.7% on average. Its competing phases and elements may have used any of our builds. Put on one zero, their energies agreed within 0.13 meV per atom in nine of ten, but about one magnetic run in fifty ended in another state."}}, "run_times": {"relaxation_and_ground_state": ["The learned potential PET-OMat, first guess at the structure, which DFT may not use (12 atoms): 11 s on 4 vCPUs (AMD EPYC).", "Our DFT code, r²SCAN+rVV10 single point (12 atoms, 3×3×3 k-mesh, spin-polarised): 25 s on 4 vCPUs (Intel Xeon).", "Our DFT code, r²SCAN+rVV10 single point (12 atoms, 108 k-points): 13 s on 16 vCPUs (Intel Xeon).", "Our DFT code, r²SCAN+rVV10 relaxation (12 atoms, 3×3×3 k-mesh, 5 steps): 11 s on 16 vCPUs (Intel Xeon).", "Our DFT code, r²SCAN+rVV10 single point with band energies, 3 runs (12 atoms, 3×3×3 k-mesh): from 6 s (bands at 69 k-points) to 11 s (bands at 30 k-points) on 16 vCPUs, summing to 28 s."]}}